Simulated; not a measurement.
{"formula": "C3H8ON2", "space_group": "Fdd2", "property": "relaxed structure and formation energy", "method": {"name": "r²SCAN+rVV10", "program": "dft", "known_error": "On molecular and organic crystals with hydrogen in our tests, none with a Hubbard U, it put 14 formation energies 0.1 eV per atom below their measured enthalpies, and made volumes 5% too small, on average."}, "notes": ["The hull is built from a list of measured and predicted phases of these elements, in the same method. Most of those were relaxed by a learned potential and then loosely by DFT, which in a few left the potential's cell as it was.", "The formation energy leaves out zero-point energy, which matters with so much hydrogen, and in our tests those of compounds rich in N–H bonds lay 0.06 to 0.19 eV per atom below their measured enthalpies.", "The cohesive energy is relative to free atoms, and not to free molecules.", "An organic compound can lie far above the hull and still keep, since its bonds change only over high barriers.", "A label such as C1 counts that element's sites, in the structure's order.", "The formation energy is relative to graphite, H₂ molecules, O₂ molecules and N₂ molecules.", "In a crystal of molecules, the gap in r²SCAN+rVV10 was typically 35 to 45% narrower than by G₀W₀ in our tests."], "structure": {"cell": {"a": 11.108, "b": 18.712, "c": 4.535}, "sites": [["C", "8a", 0, 0, 0], ["C", "16b", 0.0701, 0.1755, 0.2701], ["H", "16b", -0.0005, 0.1639, 0.4302], ["H", "16b", 0.0288, 0.2025, 0.0825], ["H", "16b", 0.0807, 0.4698, 0.8811], ["H", "16b", 0.1083, 0.1248, 0.1943], ["O", "8a", 0, 0, 0.7248], ["N", "16b", 0.0911, 0.4709, 0.6584]], "relaxed_in": "r²SCAN+rVV10", "before_relaxation": {"source": "a measured one from the Crystallography Open Database", "space_group": "Fdd2", "cell": {"a": 11.384, "b": 19.629, "c": 4.561}, "sites": [["C", "8a", 0, 0, 0], ["C", "16b", 0.0777, 0.1763, 0.2721], ["H", "16b", 0.0266, 0.1573, 0.4242], ["H", "16b", 0.0307, 0.2037, 0.1359], ["H", "16b", 0.0771, 0.4699, 0.8422], ["H", "16b", 0.116, 0.1392, 0.1648], ["O", "8a", 0, 0, 0.7293], ["N", "16b", 0.0842, 0.4687, 0.6564]]}}, "values": {"formation_energy_eV_per_atom": -0.346, "energy_above_hull_meV_per_atom": 96, "cohesive_energy_eV_per_atom": 4.22, "band_gap_eV": 4.79, "gap_is_direct": false, "least_direct_gap_eV": 4.81, "density_g_per_cm3": 1.24, "volume_Å3_per_atom": 8.42, "magnetic_order": "none", "dimensions_of_bonding": 0, "is_polar": true, "nearest_neighbours_Å": {"H–N": 1.02, "C–H": 1.09, "C–O": 1.25}, "neighbours": {"C1": "1 O at 1.25 Å and 2 N at 1.35 Å", "C2": "3 H (2 at 1.09 and 1 at 1.10 Å) and 1 N at 1.45 Å", "H1, H2 and H4": "1 C at 1.09 to 1.10 Å", "H3": "1 N at 1.02 Å, facing 1 O at 1.88 Å (N–H···O 150°)", "O": "1 C at 1.25 Å", "N": "1 H at 1.02 Å and 2 C at 1.35 and 1.45 Å (C–N–C 121°)"}, "lowest_mixture_of_other_formulas": [{"formula": "NH3·H2O", "space_group": "Pbca", "share_of_atoms": 0.5, "formation_energy_eV_per_atom": -0.675}, {"formula": "NH3", "space_group": "P2_13", "share_of_atoms": 0.286, "formation_energy_eV_per_atom": -0.365, "structure_is_from": "the Materials Project"}, {"formula": "C", "share_of_atoms": 0.214}], "energy_above_that_mixture_meV_per_atom": 96}, "measured": ["Measured at 180 K: a = 11.384 Å, b = 19.629 Å and c = 4.561 Å (Näther et al., Acta Crystallographica B, 2012; COD 2105328). The relaxed volume is 7.5% smaller. In the measured cell, the relaxed fractional coordinates put every atom but H within 0.10 Å of its measured place, and every H within 0.34 Å. A measured place of H is often rough, above all where it was found with X-rays, which hardly see H and put it too near the atom that it is bonded to.", "Measured: volume 9.10 Å³/atom (180 K, diffraction)."], "notes_on_the_results": {"notes": ["DFT reaches this structure both by itself and after a learned potential has taken the relaxation's first steps. No distortion of lower symmetry was looked for, except any that an order of spins or orbitals brings, so the crystal may be unstable against one.", "Its volume ends 8% smaller than in the measured structure from which it began. The calculation leaves out thermal and zero-point expansion.", "The strongest bonds, judged by their lengths, form separate C₃H₈ON₂ groups, and the shortest contact between those is H–O at 1.88 Å. Between atoms other than H it is O–N at 2.81 Å.", "Another structure of this formula, one from the Materials Project in space group P2_1/c, made of separate C₃H₈ON₂ molecules whose atoms are bonded differently, lies 8 meV per atom below the crystal. That structure has a formation energy of −0.354 eV per atom and 7.5 Å³ per atom, and is listed with 56 atoms in its primitive cell. On its own mesh of k-points, that structure's gap is 5.3 eV in r²SCAN+rVV10. The Materials Project or the COD lists a sample in that space group.", "No moments survive from a start with parallel spins.", "The band gap is indirect, from a point near k = (0, 0.75, 0) to Γ. At their nearest, the two edges' k-points lie 0.25 Å⁻¹ apart. The least direct gap lies at Γ. Here k is in the reciprocal axes of the conventional cell."]}, "run_times": {"relaxation_and_ground_state": ["r²SCAN+rVV10 single point, 2 runs (28 atoms, 48 k-points, spin-polarised): 19 to 39 s each on 16 vCPUs (Intel Xeon).", "r²SCAN+rVV10 relaxation, 4 runs (28 atoms): from 28 s (160 k-points, 2 steps) to 5.4 min (48 k-points, 27 steps) on 16 vCPUs (AMD EPYC), summing to 8.7 min.", "r²SCAN+rVV10 single point with band energies, 2 runs (28 atoms, 48 k-points): 8 s (bands at 60 k-points) and 13 s (bands at 12 k-points) on 16 vCPUs (AMD EPYC).", "r²SCAN+rVV10 single point with band energies (28 atoms, 48 k-points, bands at 8 k-points): 21 s on 4 vCPUs (AMD EPYC).", "Together these used 2.7 vCPU-hours."]}}